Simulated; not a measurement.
{"formula": "La4SbTe3", "space_group": "I4/mmm", "property": "orbital make-up of the electronic states", "method": {"name": "r²SCAN+rVV10, with Löwdin's projections of the states", "program": "our DFT code", "known_error": "In our tests on 61 crystals, our DFT code and VASP agreed within 0.05 eV on a centre and 1 point on a share nine times in ten, but another choice of orbitals often changes a share by 10 to 60% of itself, and typically moves a centre by 0.1 eV, or by 0.3 for an early metal's d and 0.7 for a metal's p."}, "notes": ["Our DFT code projects the states on free atoms' orbitals, made orthogonal by Löwdin's method, and our own script averages over energy, so counts and shares are approximate.", "A shell's centre is the mean energy of the middle 80% of its filled states, over all its element's atoms, and its marks are the means around their 10% and 90% points. Its count includes its share of the bonds, so a formally empty shell has one too.", "Energies are from the Fermi level, and states are counted down to −12 eV, or −17 for La 5d, Sb 5s, Sb 5p, Te 5s and Te 5p. A shell may have gaps between its marks, so its centre is a mean and needn't be a level. Weight in a distant band can pull a mark far out, and the centre too.", "Densities of states are of both spins, and are converged to about 5%, except beside narrow peaks and in dips. Those at the Fermi level are averaged over about 0.1 eV, so beside a steep edge they take in its tail.", "The rest of the states lies in shells that aren't named, such as most elements' outer s, or in no orbital, as between the atoms. Most metals' empty p shells aren't projected on, so their neighbours' counts and shares take in part of that weight.", "The d shell of La is wide enough to take in part of the neighbours' states, so its weight in the filled states and at the Fermi level can be too high.", "The f shell of La is empty in the free atom, so its count is mixed in from other states, and its weight in the filled states and at the Fermi level depends much on the projection.", "These states are calculated without spin–orbit coupling, which would split Sb 5p and Te 5p."], "structure": {"cell": {"a": 6.475, "c": 12.97}, "sites": [["La", "4c", 0, 0.5, 0], ["La", "4e", 0, 0, 0.246], ["Sb", "2a", 0, 0, 0], ["Te", "2b", 0, 0, 0.5], ["Te", "4d", 0, 0.5, 0.25]], "relaxed_in": "r²SCAN+rVV10", "starting_structure": "a calculated one from the Alexandria database"}, "values": {"filled_shells": {"La 5d": {"electrons_per_atom": 2.2, "centre_eV": null, "lower_mark_eV": null, "upper_mark_eV": -0.3}, "La 4f": {"electrons_per_atom": 0.2, "centre_eV": -1.99, "lower_mark_eV": -4.1, "upper_mark_eV": -0.1}, "Sb 5s": {"electrons_per_atom": 1.5, "centre_eV": -9.39, "lower_mark_eV": -9.6, "upper_mark_eV": -9.0}, "Sb 5p": {"electrons_per_atom": 3.7, "centre_eV": -2.56, "lower_mark_eV": -3.5, "upper_mark_eV": -2.0}, "Te 5s": {"electrons_per_atom": 1.6, "centre_eV": -12.22, "lower_mark_eV": -12.5, "upper_mark_eV": -12.0}, "Te 5p": {"electrons_per_atom": 4.4, "centre_eV": -3.98, "lower_mark_eV": -4.8, "upper_mark_eV": -3.2}}, "states_at_the_fermi_level_per_eV_per_atom": 0.55, "mean_states_per_eV_per_atom_in_ranges_from_the_fermi_level": {"−1.5 to 0 eV": 0.25, "−0.3 to 0 eV": 0.48, "0 to 0.3 eV": 0.68, "0 to 1.5 eV": 2.67}, "shares_at_the_fermi_level_percent": {"La 5d": 71, "La 4f": 16, "Te 5p": 4, "Sb 5p": 2, "the rest": 6}, "states_at_the_fermi_level_per_eV_per_atom_of_its_element": {"La 5d": 0.79, "La 4f": 0.18, "Sb 5s": 0.004, "Sb 5p": 0.1, "Te 5s": 0.003, "Te 5p": 0.061}}, "ground_state": {"method": "r²SCAN+rVV10", "program": "our DFT code", "energy_above_hull_meV_per_atom": 2, "magnetic_order": "none"}, "notes_on_the_results": {"notes": ["Part of La 5d lies far down, among the s bands, which pull its lower mark down to −8.1 eV, and can pull its centre too, which comes out at −2.98 eV, so neither is given as a value.", "Within 1.5 eV of the Fermi level the density of states, per eV and atom and averaged over about 0.1 eV, is highest (11.93) at the upper end of that range. Unaveraged, it is under 0.002, as in a gap or a very light band, from about −1.68 to −1.48 eV."]}, "run_times": {"this_property": ["Our DFT code, r²SCAN+rVV10 single point with density of states (8 atoms, 6×6×6 k-mesh, 12×12×12 k-mesh for the density of states): 28 s on 16 vCPUs (AMD EPYC)."]}}